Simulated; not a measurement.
{"formula": "SrYPt2As2", "space_group": "P6_3/mmc", "property": "Bader charges", "method": {"name": "r²SCAN, with Bader's analysis of the density", "program": "our DFT code", "known_error": "In our tests on over 100 crystals, our DFT code's and VASP's mean charges of an element differed by 0.01 e in the median, and by about 0.3 e at most, in perchlorates, where our DFT code's match a calculation with all the electrons."}, "notes": ["A Bader charge is not an oxidation state: in a salt it's usually smaller, and in an alloy it also counts how the atoms share the space.", "Our own script averages the atoms' charges, and gives any maximum of the density on a bond between two like atoms of a non-metal or metalloid to those atoms.", "Electrons between the atoms, as in an electride, count as an atom's unless the density has a maximum there.", "The values leave out spin–orbit coupling."], "values": {"mean_charges_e": {"Sr": 1.45, "Y": 1.89, "Pt": -1.09, "As": -0.59}, "mean_basin_volumes_Å3": {"Sr": 18.7, "Y": 14.8, "Pt": 26.3, "As": 22.9}}, "structure": {"cell": {"a": 4.267, "c": 16.742}, "sites": [["Sr", "2b", 0, 0, 0.25], ["Y", "2a", 0, 0, 0], ["Pt", "4f", "1/3", "2/3", 0.1111], ["As", "4f", "1/3", "2/3", 0.6194]], "relaxed_in": "r²SCAN", "starting_structure": "a calculated one, made by putting other elements into a structure from the Materials Project or the Crystallography Open Database and relaxing it with the learned potential PET-OMat"}, "ground_state": {"method": "r²SCAN", "program": "our DFT code", "energy_above_hull_meV_per_atom": 0, "magnetic_order": "none"}, "run_times": {"this_property": ["Our DFT code, r²SCAN single point with Bader charges (12 atoms, 432 k-points): 23 s on 4 vCPUs (AMD EPYC)."]}}